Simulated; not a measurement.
{"material": "amorphous Ca₂La₂O₅ on GaN", "family": "amorphous insulators on GaN and silicon carbide", "design": {"channel": "GaN", "host": "La", "guest": "Ca", "share": 0.5, "nitrogen": 0}, "what": "one periodic stack of amorphous Ca₂La₂O₅ and GaN(0001), with two interfaces", "formula": "Ca24Ga120La24H18N120O69", "method": "Quenched from the melt with the learned potential PET-MAD, and partly relaxed in r²SCAN with the channel's inner planes held. The barriers use this stack's line-up, HSE06 edges for the channel, and dielectric-dependent PBE0 edges for the vibrating glass. The channel is two mirrored halves, whose backs are capped with hydrogen and face each other across a gap.", "check_against_measurements": {"summary": "Barriers for holes were compared with 18 photoemission values from three groups, mostly of simple oxides on GaN. A change of insulator within one group's values was 0.63 eV off, against 1.03 eV for predicting no change, but among the metal oxides alone it was hardly better than predicting no change. Barriers for electrons failed the same check (1.6 eV off, no better than no change), and oxynitrides, the interface's own dipole and the other properties are unchecked.", "properties": {"barrier for holes": {"bar": "missed, with an error in a change of 0.63 eV, where 0.5 was allowed and predicting no change gives 1.03", "least_change_taken_as_resolved": "0.65 eV"}}, "failed": {"barrier for electrons": "an error in a change of 1.63 eV, against a bar of 0.50 and 1.60 for predicting no change"}}, "known_limit": "Against 12 measured cases on GaN and SiC, ten of this method's conduction edges were within about 0.8 eV, as often high as low. MgO's was about 3 eV too low, and that of an oxide of Al and Ti 1.5 eV too high. So a change in the barrier for electrons between insulators was no better than predicting none.", "caveats": ["By our own rule, a cell is partly crystallised if its cations' strongest Bragg peak is over half a perfect crystal's. Glassy ones have 0.15 to 0.4 of it, and some lie between.", "The hybrid's gaps of these glasses can miss those of real films by about 2 eV either way. Silica's is 9.9 eV against a measured 8.9 (Afanas'ev and Stesmans, 2000), and MgO's barriers on GaN are 2.3 eV for holes and 0.1 for electrons, against a measured 1.2 and 2.8 (Supardan and colleagues, 2019)."], "against_photoemission": "This very pair wasn't compared. In the check's La₂O₃ on GaN, the barrier for holes is 0.97 eV below one group's measured value. This design may miss by another amount.", "quench_ps": 13.8, "partly_crystallised": false, "strongest_bragg_peak_of_the_cations": 0.317, "barriers_ev": {"electrons": 2.084, "holes": -0.182}, "r2scan_gap_at_one_k_point_ev": 1.302, "largest_force_left_ev_angstrom": 0.238, "structure_from_learned_potential": {"lattice_angstrom": [[9.567, 5.524, 0.0], [-9.567, 5.524, 0.0], [0.0, 0.0, 49.633]], "sites_fractional": [["Ga", 0.9991, 0.5016, 0.5563], ["Ga", 0.1742, 0.8383, 0.5652], ["Ga", 0.9958, 0.9963, 0.5683], ["Ga", 0.173, 0.3331, 0.5676], ["Ga", 0.3253, 0.6576, 0.5674], ["Ga", 0.3349, 0.1667, 0.5585], ["Ga", 0.5025, 0.5057, 0.5664], ["Ga", 0.6646, 0.8347, 0.5575], ["Ga", 0.511, 0.9983, 0.5674], ["Ga", 0.6631, 0.327, 0.5665], ["Ga", 0.8325, 0.6729, 0.5662], ["Ga", 0.8407, 0.1768, 0.569], ["N", 0.1676, 0.6692, 0.5514], ["N", 0.345, 0.0037, 0.5524], ["N", 0.1636, 0.1618, 0.5531], ["N", 0.3341, 0.4983, 0.5526], ["N", 0.4917, 0.8249, 0.552], ["N", 0.5016, 0.3371, 0.5526], ["N", 0.6674, 0.6684, 0.5509], ["N", 0.834, 0.0056, 0.5536], ["N", 0.6726, 0.1673, 0.5529], ["N", 0.8289, 0.5004, 0.5533], ["N", 0.0035, 0.8355, 0.553], ["N", 0.0069, 0.3361, 0.5524], ["Ga", 0.1694, 0.6691, 0.5119], ["Ga", 0.3353, 0.9993, 0.5125], ["Ga", 0.1645, 0.1661, 0.5128], ["Ga", 0.3333, 0.4999, 0.5136], ["Ga", 0.4968, 0.8321, 0.5124], ["Ga", 0.5017, 0.3355, 0.5125], ["Ga", 0.6664, 0.6652, 0.5118], ["Ga", 0.8357, 0.003, 0.513], ["Ga", 0.6677, 0.1663, 0.5137], ["Ga", 0.8302, 0.5001, 0.5124], ["Ga", 0.0005, 0.834, 0.5136], ["Ga", 0.0008, 0.3309, 0.5125], ["N", 0.0, 0.5, 0.5001], ["N", 0.1667, 0.8333, 0.5001], ["N", 0.0, 0.0, 0.5001], ["N", 0.1667, 0.3333, 0.5001], ["N", 0.3333, 0.6667, 0.5001], ["N", 0.3333, 0.1667, 0.5001], ["N", 0.5, 0.5, 0.5001], ["N", 0.6667, 0.8333, 0.5001], ["N", 0.5, 0.0, 0.5001], ["N", 0.6667, 0.3333, 0.5001], ["N", 0.8333, 0.6667, 0.5001], ["N", 0.8333, 0.1667, 0.5001], ["Ga", 0.0, 0.5, 0.4606], ["Ga", 0.1667, 0.8333, 0.4606], ["Ga", 0.0, 0.0, 0.4606], ["Ga", 0.1667, 0.3333, 0.4606], ["Ga", 0.3333, 0.6667, 0.4606], ["Ga", 0.3333, 0.1667, 0.4606], ["Ga", 0.5, 0.5, 0.4606], ["Ga", 0.6667, 0.8333, 0.4606], ["Ga", 0.5, 0.0, 0.4606], ["Ga", 0.6667, 0.3333, 0.4606], ["Ga", 0.8333, 0.6667, 0.4606], ["Ga", 0.8333, 0.1667, 0.4606], ["N", 0.1667, 0.6667, 0.4477], ["N", 0.3333, 1.0, 0.4477], ["N", 0.1667, 0.1667, 0.4477], ["N", 0.3333, 0.5, 0.4477], ["N", 0.5, 0.8333, 0.4477], ["N", 0.5, 0.3333, 0.4477], ["N", 0.6667, 0.6667, 0.4477], ["N", 0.8333, 1.0, 0.4477], ["N", 0.6667, 0.1667, 0.4477], ["N", 0.8333, 0.5, 0.4477], ["N", 0.0, 0.8333, 0.4477], ["N", 1.0, 0.3333, 0.4477], ["Ga", 0.1667, 0.6667, 0.4083], ["Ga", 0.3333, 1.0, 0.4083], ["Ga", 0.1667, 0.1667, 0.4083], ["Ga", 0.3333, 0.5, 0.4083], ["Ga", 0.5, 0.8333, 0.4083], ["Ga", 0.5, 0.3333, 0.4083], ["Ga", 0.6667, 0.6667, 0.4083], ["Ga", 0.8333, 1.0, 0.4083], ["Ga", 0.6667, 0.1667, 0.4083], ["Ga", 0.8333, 0.5, 0.4083], ["Ga", 0.0, 0.8333, 0.4083], ["Ga", 1.0, 0.3333, 0.4083], ["N", 0.0, 0.5, 0.3954], ["N", 0.1667, 0.8333, 0.3954], ["N", 0.0, 0.0, 0.3954], ["N", 0.1667, 0.3333, 0.3954], ["N", 0.3333, 0.6667, 0.3954], ["N", 0.3333, 0.1667, 0.3954], ["N", 0.5, 0.5, 0.3954], ["N", 0.6667, 0.8333, 0.3954], ["N", 0.5, 0.0, 0.3954], ["N", 0.6667, 0.3333, 0.3954], ["N", 0.8333, 0.6667, 0.3954], ["N", 0.8333, 0.1667, 0.3954], ["Ga", 0.0, 0.5, 0.356], ["Ga", 0.1667, 0.8333, 0.356], ["Ga", 0.0, 0.0, 0.356], ["Ga", 0.1667, 0.3333, 0.356], ["Ga", 0.3333, 0.6667, 0.356], ["Ga", 0.3333, 0.1667, 0.356], ["Ga", 0.5, 0.5, 0.356], ["Ga", 0.6667, 0.8333, 0.356], ["Ga", 0.5, 0.0, 0.356], ["Ga", 0.6667, 0.3333, 0.356], ["Ga", 0.8333, 0.6667, 0.356], ["Ga", 0.8333, 0.1667, 0.356], ["N", 0.1667, 0.6667, 0.3431], ["N", 0.3333, 1.0, 0.3431], ["N", 0.1667, 0.1667, 0.3431], ["N", 0.3333, 0.5, 0.3431], ["N", 0.5, 0.8333, 0.3431], ["N", 0.5, 0.3333, 0.3431], ["N", 0.6667, 0.6667, 0.3431], ["N", 0.8333, 1.0, 0.3431], ["N", 0.6667, 0.1667, 0.3431], ["N", 0.8333, 0.5, 0.3431], ["N", 0.0, 0.8333, 0.3431], ["N", 1.0, 0.3333, 0.3431], ["H", 0.3333, 1.0, 0.3225], ["H", 0.1667, 0.1667, 0.3225], ["H", 0.3333, 0.5, 0.3225], ["H", 0.5, 0.8333, 0.3225], ["H", 0.6667, 0.6667, 0.3225], ["H", 0.6667, 0.1667, 0.3225], ["H", 0.8333, 0.5, 0.3225], ["H", 0.0, 0.8333, 0.3225], ["H", 1.0, 0.3333, 0.3225], ["Ga", 0.0007, 0.4969, 0.9987], ["Ga", 0.1593, 0.8298, 0.9979], ["Ga", 0.0113, 0.0102, 0.9989], ["Ga", 0.1703, 0.3353, 0.0082], ["Ga", 0.3306, 0.6688, 0.9969], ["Ga", 0.3419, 0.1648, 0.0091], ["Ga", 0.4992, 0.4977, 0.998], ["Ga", 0.6705, 0.8356, 0.9977], ["Ga", 0.5034, 0.9956, 0.998], ["Ga", 0.6749, 0.3353, 0.9963], ["Ga", 0.8301, 0.6667, 0.9991], ["Ga", 0.8337, 0.1635, 0.0083], ["N", 0.1651, 0.6659, 0.012], ["N", 0.3338, 0.9935, 0.0123], ["N", 0.1764, 0.1713, 0.015], ["N", 0.3353, 0.5035, 0.0126], ["N", 0.501, 0.8303, 0.012], ["N", 0.5078, 0.3349, 0.0124], ["N", 0.6622, 0.665, 0.0123], ["N", 0.8388, 0.9993, 0.0133], ["N", 0.6674, 0.1669, 0.0125], ["N", 0.8351, 0.4997, 0.0122], ["N", 0.9987, 0.8374, 0.0124], ["N", 0.0015, 0.3312, 0.0143], ["Ga", 0.167, 0.6667, 0.0514], ["Ga", 0.3329, 0.9951, 0.0529], ["Ga", 0.1656, 0.1651, 0.0547], ["Ga", 0.3371, 0.5043, 0.0527], ["Ga", 0.5004, 0.8323, 0.0513], ["Ga", 0.5044, 0.3373, 0.0528], ["Ga", 0.6669, 0.6672, 0.0515], ["Ga", 0.8332, 0.9965, 0.053], ["Ga", 0.6639, 0.1669, 0.0527], ["Ga", 0.8337, 0.5005, 0.0515], ["Ga", 0.9997, 0.8328, 0.0517], ["Ga", 0.9999, 0.3354, 0.0545], ["N", 0.0, 0.5, 0.0652], ["N", 0.1667, 0.8333, 0.0652], ["N", 0.0, 0.0, 0.0652], ["N", 0.1667, 0.3333, 0.0652], ["N", 0.3333, 0.6667, 0.0652], ["N", 0.3333, 0.1667, 0.0652], ["N", 0.5, 0.5, 0.0652], ["N", 0.6667, 0.8333, 0.0652], ["N", 0.5, 0.0, 0.0652], ["N", 0.6667, 0.3333, 0.0652], ["N", 0.8333, 0.6667, 0.0652], ["N", 0.8333, 0.1667, 0.0652], ["Ga", 0.0, 0.5, 0.1047], ["Ga", 0.1667, 0.8333, 0.1047], ["Ga", 0.0, 0.0, 0.1047], ["Ga", 0.1667, 0.3333, 0.1047], ["Ga", 0.3333, 0.6667, 0.1047], ["Ga", 0.3333, 0.1667, 0.1047], ["Ga", 0.5, 0.5, 0.1047], ["Ga", 0.6667, 0.8333, 0.1047], ["Ga", 0.5, 0.0, 0.1047], ["Ga", 0.6667, 0.3333, 0.1047], ["Ga", 0.8333, 0.6667, 0.1047], ["Ga", 0.8333, 0.1667, 0.1047], ["N", 0.1667, 0.6667, 0.1176], ["N", 0.3333, 1.0, 0.1176], ["N", 0.1667, 0.1667, 0.1176], ["N", 0.3333, 0.5, 0.1176], ["N", 0.5, 0.8333, 0.1176], ["N", 0.5, 0.3333, 0.1176], ["N", 0.6667, 0.6667, 0.1176], ["N", 0.8333, 1.0, 0.1176], ["N", 0.6667, 0.1667, 0.1176], ["N", 0.8333, 0.5, 0.1176], ["N", 0.0, 0.8333, 0.1176], ["N", 1.0, 0.3333, 0.1176], ["Ga", 0.1667, 0.6667, 0.157], ["Ga", 0.3333, 1.0, 0.157], ["Ga", 0.1667, 0.1667, 0.157], ["Ga", 0.3333, 0.5, 0.157], ["Ga", 0.5, 0.8333, 0.157], ["Ga", 0.5, 0.3333, 0.157], ["Ga", 0.6667, 0.6667, 0.157], ["Ga", 0.8333, 1.0, 0.157], ["Ga", 0.6667, 0.1667, 0.157], ["Ga", 0.8333, 0.5, 0.157], ["Ga", 0.0, 0.8333, 0.157], ["Ga", 1.0, 0.3333, 0.157], ["N", 0.0, 0.5, 0.1699], ["N", 0.1667, 0.8333, 0.1699], ["N", 0.0, 0.0, 0.1699], ["N", 0.1667, 0.3333, 0.1699], ["N", 0.3333, 0.6667, 0.1699], ["N", 0.3333, 0.1667, 0.1699], ["N", 0.5, 0.5, 0.1699], ["N", 0.6667, 0.8333, 0.1699], ["N", 0.5, 0.0, 0.1699], ["N", 0.6667, 0.3333, 0.1699], ["N", 0.8333, 0.6667, 0.1699], ["N", 0.8333, 0.1667, 0.1699], ["Ga", 0.0, 0.5, 0.2093], ["Ga", 0.1667, 0.8333, 0.2093], ["Ga", 0.0, 0.0, 0.2093], ["Ga", 0.1667, 0.3333, 0.2093], ["Ga", 0.3333, 0.6667, 0.2093], ["Ga", 0.3333, 0.1667, 0.2093], ["Ga", 0.5, 0.5, 0.2093], ["Ga", 0.6667, 0.8333, 0.2093], ["Ga", 0.5, 0.0, 0.2093], ["Ga", 0.6667, 0.3333, 0.2093], ["Ga", 0.8333, 0.6667, 0.2093], ["Ga", 0.8333, 0.1667, 0.2093], ["N", 0.1667, 0.6667, 0.2222], ["N", 0.3333, 1.0, 0.2222], ["N", 0.1667, 0.1667, 0.2222], ["N", 0.3333, 0.5, 0.2222], ["N", 0.5, 0.8333, 0.2222], ["N", 0.5, 0.3333, 0.2222], ["N", 0.6667, 0.6667, 0.2222], ["N", 0.8333, 1.0, 0.2222], ["N", 0.6667, 0.1667, 0.2222], ["N", 0.8333, 0.5, 0.2222], ["N", 0.0, 0.8333, 0.2222], ["N", 1.0, 0.3333, 0.2222], ["H", 0.3333, 1.0, 0.2428], ["H", 0.1667, 0.1667, 0.2428], ["H", 0.3333, 0.5, 0.2428], ["H", 0.5, 0.8333, 0.2428], ["H", 0.6667, 0.6667, 0.2428], ["H", 0.6667, 0.1667, 0.2428], ["H", 0.8333, 0.5, 0.2428], ["H", 0.0, 0.8333, 0.2428], ["H", 1.0, 0.3333, 0.2428], ["O", 0.2078, 0.8547, 0.6008], ["La", 0.0417, 0.1619, 0.6378], ["O", 0.6983, 0.8596, 0.9613], ["O", 0.8507, 0.7482, 0.8515], ["O", 0.2214, 0.9992, 0.7709], ["O", 0.0057, 0.8138, 0.7122], ["La", 0.6968, 0.0969, 0.8512], ["O", 0.8826, 0.2302, 0.6046], ["O", 0.6397, 0.3034, 0.6026], ["O", 0.5195, 0.9957, 0.962], ["O", 0.252, 0.9012, 0.8843], ["O", 0.1814, 0.312, 0.7897], ["O", 0.9172, 0.943, 0.8996], ["Ca", 0.9784, 0.6258, 0.942], ["La", 0.1368, 0.4484, 0.9275], ["La", 0.7295, 0.7286, 0.8127], ["O", 0.5308, 0.6639, 0.7824], ["O", 0.8119, 0.6916, 0.6017], ["Ca", 0.5904, 0.6115, 0.6878], ["O", 0.1661, 0.4394, 0.8746], ["O", 0.4696, 0.4669, 0.9618], ["La", 0.0556, 0.1749, 0.8849], ["O", 0.2558, 0.6766, 0.768], ["O", 0.5545, 0.9717, 0.6016], ["Ca", 0.2846, 0.972, 0.6803], ["La", 0.714, 0.1543, 0.9353], ["Ca", 0.3552, 0.5012, 0.6291], ["La", 0.7707, 0.0989, 0.7713], ["La", 0.4279, 0.1535, 0.8841], ["O", 0.9293, 0.2446, 0.9147], ["O", 0.7868, 0.0185, 0.6556], ["Ca", 0.8413, 0.4577, 0.754], ["Ca", 0.923, 0.9332, 0.6873], ["O", 0.6447, 0.2717, 0.8545], ["Ca", 0.413, 0.4369, 0.8009], ["O", 0.7775, 0.3257, 0.6729], ["O", 0.5811, 0.5116, 0.8366], ["La", 0.4274, 0.787, 0.8073], ["O", 0.6856, 0.8179, 0.7142], ["Ca", 0.3627, 0.8303, 0.6277], ["O", 0.8612, 0.9251, 0.7759], ["La", 0.765, 0.5073, 0.8682], ["O", 0.59, 0.0588, 0.8979], ["Ca", 0.0613, 0.6554, 0.8026], ["O", 0.3775, 0.1553, 0.7142], ["O", 0.1705, 0.7473, 0.6621], ["La", 0.0752, 0.3793, 0.8263], ["Ca", 0.6566, 0.3514, 0.8117], ["O", 0.7317, 0.5321, 0.7142], ["La", 0.2496, 0.6081, 0.6849], ["O", 0.9668, 0.424, 0.7871], ["Ca", 0.2929, 0.2944, 0.6952], ["La", 0.0259, 0.8119, 0.6282], ["O", 0.4846, 0.0177, 0.6592], ["Ca", 0.1309, 0.437, 0.7586], ["O", 0.4921, 0.4018, 0.6664], ["O", 0.1479, 0.6485, 0.9118], ["O", 0.8168, 0.6629, 0.9627], ["O", 0.0551, 0.1773, 0.689], ["Ca", 0.5792, 0.9102, 0.6831], ["La", 0.4733, 0.7319, 0.7425], ["O", 0.1436, 0.8279, 0.9614], ["O", 0.4482, 0.2427, 0.7936], ["La", 0.9228, 0.5992, 0.6835], ["Ca", 0.018, 0.8259, 0.8831], ["O", 0.1455, 0.4188, 0.6549], ["Ca", 0.0506, 0.4684, 0.6203], ["O", 0.526, 0.945, 0.7648], ["O", 0.7935, 0.7206, 0.6597], ["O", 0.9748, 0.2124, 0.7439], ["O", 0.322, 0.6601, 0.9602], ["Ca", 0.7112, 0.808, 0.8775], ["O", 0.8522, 0.634, 0.9071], ["La", 0.327, 0.8836, 0.9315], ["O", 0.3686, 0.1106, 0.9281], ["Ca", 0.5108, 0.6776, 0.9423], ["O", 0.5091, 0.6646, 0.8979], ["O", 0.7302, 0.5458, 0.7829], ["O", 0.9958, 0.4553, 0.9634], ["O", 0.2633, 0.8407, 0.8234], ["La", 0.916, 0.2631, 0.7022], ["Ca", 0.0843, 0.1068, 0.7662], ["La", 0.6767, 0.4892, 0.6298], ["O", 0.0569, 0.0727, 0.9645], ["O", 0.1833, 0.3225, 0.6037], ["Ca", 0.6498, 0.48, 0.936], ["O", 0.265, 0.1921, 0.8561], ["Ca", 0.8939, 0.8799, 0.9432], ["O", 0.5251, 0.5314, 0.6024], ["La", 0.3986, 0.4609, 0.8728], ["La", 0.2174, 0.6801, 0.8666], ["O", 0.0355, 0.5047, 0.7142], ["La", 0.1831, 0.8141, 0.742], ["La", 0.467, 0.1285, 0.757], ["O", 0.5571, 0.399, 0.8948], ["O", 0.3678, 0.8208, 0.7102], ["O", 0.9169, 0.5561, 0.6354], ["Ca", 0.275, 0.0574, 0.8171], ["O", 0.3129, 0.571, 0.8288], ["O", 0.9697, 0.9836, 0.6046], ["La", 0.8098, 0.7279, 0.7466], ["O", 0.6775, 0.1523, 0.8059], ["O", 0.7029, 0.2332, 0.7369], ["Ca", 0.2856, 0.2264, 0.9477], ["O", 0.4836, 0.7134, 0.6563], ["La", 0.6832, 0.1593, 0.6336], ["Ca", 0.7109, 0.8197, 0.6293], ["O", 0.63, 0.8564, 0.8373], ["O", 0.6798, 0.3247, 0.9598], ["O", 0.2469, 0.3209, 0.9136], ["O", 0.0045, 0.5611, 0.845], ["O", 0.3646, 0.5209, 0.7135], ["O", 0.2804, 0.6262, 0.6031], ["Ca", 0.5981, 0.304, 0.6973], ["O", 0.9866, 0.6915, 0.7629], ["O", 0.9262, 0.1711, 0.8469], ["O", 0.114, 0.0052, 0.6568]]}, "structure_after_r2scan": {"lattice_angstrom": [[9.567, 5.524, 0.0], [-9.567, 5.524, 0.0], [0.0, 0.0, 49.633]], "sites_fractional": [["Ga", 0.9999, 0.5004, 0.5569], ["Ga", 0.1711, 0.8378, 0.5654], ["Ga", 0.9925, 0.9945, 0.5682], ["Ga", 0.1731, 0.3309, 0.5679], ["Ga", 0.3215, 0.6554, 0.5676], ["Ga", 0.3338, 0.1675, 0.5601], ["Ga", 0.5023, 0.5102, 0.5671], ["Ga", 0.6633, 0.8344, 0.5589], ["Ga", 0.5094, 0.9957, 0.5678], ["Ga", 0.6609, 0.3263, 0.5668], ["Ga", 0.8321, 0.6703, 0.5654], ["Ga", 0.8394, 0.1767, 0.5693], ["N", 0.1661, 0.6696, 0.5511], ["N", 0.3439, 0.0042, 0.5529], ["N", 0.1618, 0.1593, 0.5527], ["N", 0.3324, 0.4977, 0.5526], ["N", 0.49, 0.8231, 0.552], ["N", 0.4998, 0.339, 0.553], ["N", 0.6676, 0.6696, 0.5507], ["N", 0.8317, 0.0057, 0.5533], ["N", 0.6704, 0.1661, 0.5531], ["N", 0.8287, 0.4972, 0.5528], ["N", 0.0019, 0.8351, 0.5525], ["N", 0.0069, 0.3349, 0.5525], ["Ga", 0.1691, 0.6691, 0.5122], ["Ga", 0.3355, 0.9998, 0.5131], ["Ga", 0.1645, 0.1656, 0.5132], ["Ga", 0.3332, 0.4998, 0.5139], ["Ga", 0.4967, 0.8317, 0.5128], ["Ga", 0.5011, 0.3358, 0.5132], ["Ga", 0.6662, 0.6657, 0.5122], ["Ga", 0.835, 0.0028, 0.5134], ["Ga", 0.6675, 0.1661, 0.5141], ["Ga", 0.8304, 0.4996, 0.5127], ["Ga", 0.0004, 0.8343, 0.5137], ["Ga", 0.001, 0.3307, 0.5129], ["N", 0.0, 0.5, 0.5001], ["N", 0.1667, 0.8333, 0.5001], ["N", 0.0, 0.0, 0.5001], ["N", 0.1667, 0.3333, 0.5001], ["N", 0.3333, 0.6667, 0.5001], ["N", 0.3333, 0.1667, 0.5001], ["N", 0.5, 0.5, 0.5001], ["N", 0.6667, 0.8333, 0.5001], ["N", 0.5, 0.0, 0.5001], ["N", 0.6667, 0.3333, 0.5001], ["N", 0.8333, 0.6667, 0.5001], ["N", 0.8333, 0.1667, 0.5001], ["Ga", 0.0, 0.5, 0.4606], ["Ga", 0.1667, 0.8333, 0.4606], ["Ga", 0.0, 0.0, 0.4606], ["Ga", 0.1667, 0.3333, 0.4606], ["Ga", 0.3333, 0.6667, 0.4606], ["Ga", 0.3333, 0.1667, 0.4606], ["Ga", 0.5, 0.5, 0.4606], ["Ga", 0.6667, 0.8333, 0.4606], ["Ga", 0.5, 0.0, 0.4606], ["Ga", 0.6667, 0.3333, 0.4606], ["Ga", 0.8333, 0.6667, 0.4606], ["Ga", 0.8333, 0.1667, 0.4606], ["N", 0.1667, 0.6667, 0.4477], ["N", 0.3333, 1.0, 0.4477], ["N", 0.1667, 0.1667, 0.4477], ["N", 0.3333, 0.5, 0.4477], ["N", 0.5, 0.8333, 0.4477], ["N", 0.5, 0.3333, 0.4477], ["N", 0.6667, 0.6667, 0.4477], ["N", 0.8333, 1.0, 0.4477], ["N", 0.6667, 0.1667, 0.4477], ["N", 0.8333, 0.5, 0.4477], ["N", 0.0, 0.8333, 0.4477], ["N", 1.0, 0.3333, 0.4477], ["Ga", 0.1667, 0.6667, 0.4083], ["Ga", 0.3333, 1.0, 0.4083], ["Ga", 0.1667, 0.1667, 0.4083], ["Ga", 0.3333, 0.5, 0.4083], ["Ga", 0.5, 0.8333, 0.4083], ["Ga", 0.5, 0.3333, 0.4083], ["Ga", 0.6667, 0.6667, 0.4083], ["Ga", 0.8333, 1.0, 0.4083], ["Ga", 0.6667, 0.1667, 0.4083], ["Ga", 0.8333, 0.5, 0.4083], ["Ga", 0.0, 0.8333, 0.4083], ["Ga", 1.0, 0.3333, 0.4083], ["N", 0.0, 0.5, 0.3954], ["N", 0.1667, 0.8333, 0.3954], ["N", 0.0, 0.0, 0.3954], ["N", 0.1667, 0.3333, 0.3954], ["N", 0.3333, 0.6667, 0.3954], ["N", 0.3333, 0.1667, 0.3954], ["N", 0.5, 0.5, 0.3954], ["N", 0.6667, 0.8333, 0.3954], ["N", 0.5, 0.0, 0.3954], ["N", 0.6667, 0.3333, 0.3954], ["N", 0.8333, 0.6667, 0.3954], ["N", 0.8333, 0.1667, 0.3954], ["Ga", 0.0, 0.5, 0.356], ["Ga", 0.1667, 0.8333, 0.356], ["Ga", 0.0, 0.0, 0.356], ["Ga", 0.1667, 0.3333, 0.356], ["Ga", 0.3333, 0.6667, 0.356], ["Ga", 0.3333, 0.1667, 0.356], ["Ga", 0.5, 0.5, 0.356], ["Ga", 0.6667, 0.8333, 0.356], ["Ga", 0.5, 0.0, 0.356], ["Ga", 0.6667, 0.3333, 0.356], ["Ga", 0.8333, 0.6667, 0.356], ["Ga", 0.8333, 0.1667, 0.356], ["N", 0.1667, 0.6667, 0.3431], ["N", 0.3333, 1.0, 0.3431], ["N", 0.1667, 0.1667, 0.3431], ["N", 0.3333, 0.5, 0.3431], ["N", 0.5, 0.8333, 0.3431], ["N", 0.5, 0.3333, 0.3431], ["N", 0.6667, 0.6667, 0.3431], ["N", 0.8333, 1.0, 0.3431], ["N", 0.6667, 0.1667, 0.3431], ["N", 0.8333, 0.5, 0.3431], ["N", 0.0, 0.8333, 0.3431], ["N", 1.0, 0.3333, 0.3431], ["H", 0.3333, 1.0, 0.3225], ["H", 0.1667, 0.1667, 0.3225], ["H", 0.3333, 0.5, 0.3225], ["H", 0.5, 0.8333, 0.3225], ["H", 0.6667, 0.6667, 0.3225], ["H", 0.6667, 0.1667, 0.3225], ["H", 0.8333, 0.5, 0.3225], ["H", 0.0, 0.8333, 0.3225], ["H", 1.0, 0.3333, 0.3225], ["Ga", 0.0005, 0.5018, 0.9985], ["Ga", 0.1622, 0.8321, 0.9973], ["Ga", 0.0111, 0.0096, 0.9986], ["Ga", 0.1697, 0.3349, 0.0071], ["Ga", 0.3294, 0.6684, 0.9974], ["Ga", 0.3415, 0.1659, 0.008], ["Ga", 0.4984, 0.4986, 0.998], ["Ga", 0.669, 0.8345, 0.9981], ["Ga", 0.5041, 0.9959, 0.9972], ["Ga", 0.6743, 0.3377, 0.9966], ["Ga", 0.8309, 0.6684, 0.9988], ["Ga", 0.8342, 0.165, 0.0063], ["N", 0.1656, 0.6683, 0.0125], ["N", 0.3359, 0.996, 0.0122], ["N", 0.1757, 0.1712, 0.015], ["N", 0.3345, 0.5029, 0.013], ["N", 0.5006, 0.8312, 0.0123], ["N", 0.5067, 0.3358, 0.0127], ["N", 0.6625, 0.6649, 0.0126], ["N", 0.8389, 0.0009, 0.013], ["N", 0.6678, 0.1678, 0.0122], ["N", 0.8346, 0.5017, 0.0125], ["N", 0.0004, 0.8383, 0.0123], ["N", 0.0015, 0.3331, 0.0137], ["Ga", 0.1669, 0.6672, 0.0513], ["Ga", 0.3332, 0.9956, 0.0522], ["Ga", 0.1659, 0.1654, 0.0542], ["Ga", 0.3365, 0.5038, 0.0524], ["Ga", 0.5002, 0.8325, 0.0511], ["Ga", 0.504, 0.337, 0.0524], ["Ga", 0.6668, 0.6669, 0.0514], ["Ga", 0.8332, 0.9974, 0.0524], ["Ga", 0.6643, 0.1669, 0.052], ["Ga", 0.8335, 0.5009, 0.0513], ["Ga", 0.9998, 0.8329, 0.0513], ["Ga", 0.9997, 0.3352, 0.0536], ["N", 0.0, 0.5, 0.0652], ["N", 0.1667, 0.8333, 0.0652], ["N", 0.0, 0.0, 0.0652], ["N", 0.1667, 0.3333, 0.0652], ["N", 0.3333, 0.6667, 0.0652], ["N", 0.3333, 0.1667, 0.0652], ["N", 0.5, 0.5, 0.0652], ["N", 0.6667, 0.8333, 0.0652], ["N", 0.5, 0.0, 0.0652], ["N", 0.6667, 0.3333, 0.0652], ["N", 0.8333, 0.6667, 0.0652], ["N", 0.8333, 0.1667, 0.0652], ["Ga", 0.0, 0.5, 0.1047], ["Ga", 0.1667, 0.8333, 0.1047], ["Ga", 0.0, 0.0, 0.1047], ["Ga", 0.1667, 0.3333, 0.1047], ["Ga", 0.3333, 0.6667, 0.1047], ["Ga", 0.3333, 0.1667, 0.1047], ["Ga", 0.5, 0.5, 0.1047], ["Ga", 0.6667, 0.8333, 0.1047], ["Ga", 0.5, 0.0, 0.1047], ["Ga", 0.6667, 0.3333, 0.1047], ["Ga", 0.8333, 0.6667, 0.1047], ["Ga", 0.8333, 0.1667, 0.1047], ["N", 0.1667, 0.6667, 0.1176], ["N", 0.3333, 1.0, 0.1176], ["N", 0.1667, 0.1667, 0.1176], ["N", 0.3333, 0.5, 0.1176], ["N", 0.5, 0.8333, 0.1176], ["N", 0.5, 0.3333, 0.1176], ["N", 0.6667, 0.6667, 0.1176], ["N", 0.8333, 1.0, 0.1176], ["N", 0.6667, 0.1667, 0.1176], ["N", 0.8333, 0.5, 0.1176], ["N", 0.0, 0.8333, 0.1176], ["N", 1.0, 0.3333, 0.1176], ["Ga", 0.1667, 0.6667, 0.157], ["Ga", 0.3333, 1.0, 0.157], ["Ga", 0.1667, 0.1667, 0.157], ["Ga", 0.3333, 0.5, 0.157], ["Ga", 0.5, 0.8333, 0.157], ["Ga", 0.5, 0.3333, 0.157], ["Ga", 0.6667, 0.6667, 0.157], ["Ga", 0.8333, 1.0, 0.157], ["Ga", 0.6667, 0.1667, 0.157], ["Ga", 0.8333, 0.5, 0.157], ["Ga", 0.0, 0.8333, 0.157], ["Ga", 1.0, 0.3333, 0.157], ["N", 0.0, 0.5, 0.1699], ["N", 0.1667, 0.8333, 0.1699], ["N", 0.0, 0.0, 0.1699], ["N", 0.1667, 0.3333, 0.1699], ["N", 0.3333, 0.6667, 0.1699], ["N", 0.3333, 0.1667, 0.1699], ["N", 0.5, 0.5, 0.1699], ["N", 0.6667, 0.8333, 0.1699], ["N", 0.5, 0.0, 0.1699], ["N", 0.6667, 0.3333, 0.1699], ["N", 0.8333, 0.6667, 0.1699], ["N", 0.8333, 0.1667, 0.1699], ["Ga", 0.0, 0.5, 0.2093], ["Ga", 0.1667, 0.8333, 0.2093], ["Ga", 0.0, 0.0, 0.2093], ["Ga", 0.1667, 0.3333, 0.2093], ["Ga", 0.3333, 0.6667, 0.2093], ["Ga", 0.3333, 0.1667, 0.2093], ["Ga", 0.5, 0.5, 0.2093], ["Ga", 0.6667, 0.8333, 0.2093], ["Ga", 0.5, 0.0, 0.2093], ["Ga", 0.6667, 0.3333, 0.2093], ["Ga", 0.8333, 0.6667, 0.2093], ["Ga", 0.8333, 0.1667, 0.2093], ["N", 0.1667, 0.6667, 0.2222], ["N", 0.3333, 1.0, 0.2222], ["N", 0.1667, 0.1667, 0.2222], ["N", 0.3333, 0.5, 0.2222], ["N", 0.5, 0.8333, 0.2222], ["N", 0.5, 0.3333, 0.2222], ["N", 0.6667, 0.6667, 0.2222], ["N", 0.8333, 1.0, 0.2222], ["N", 0.6667, 0.1667, 0.2222], ["N", 0.8333, 0.5, 0.2222], ["N", 0.0, 0.8333, 0.2222], ["N", 1.0, 0.3333, 0.2222], ["H", 0.3333, 1.0, 0.2428], ["H", 0.1667, 0.1667, 0.2428], ["H", 0.3333, 0.5, 0.2428], ["H", 0.5, 0.8333, 0.2428], ["H", 0.6667, 0.6667, 0.2428], ["H", 0.6667, 0.1667, 0.2428], ["H", 0.8333, 0.5, 0.2428], ["H", 0.0, 0.8333, 0.2428], ["H", 1.0, 0.3333, 0.2428], ["O", 0.196, 0.8513, 0.601], ["La", 0.0303, 0.1591, 0.6369], ["O", 0.6922, 0.8506, 0.9621], ["O", 0.7967, 0.7579, 0.8533], ["O", 0.1781, 0.99, 0.7701], ["O", 0.9859, 0.8124, 0.7106], ["La", 0.641, 0.0995, 0.8471], ["O", 0.8803, 0.2359, 0.6044], ["O", 0.6285, 0.3014, 0.6025], ["O", 0.5201, 0.9921, 0.9614], ["O", 0.2212, 0.9035, 0.8865], ["O", 0.1268, 0.3061, 0.7902], ["O", 0.8843, 0.9516, 0.9001], ["Ca", 0.9828, 0.6414, 0.9402], ["La", 0.1285, 0.4474, 0.9285], ["La", 0.6845, 0.738, 0.8128], ["O", 0.4883, 0.6541, 0.7832], ["O", 0.811, 0.6763, 0.6007], ["Ca", 0.5718, 0.6069, 0.6883], ["O", 0.1318, 0.4371, 0.8767], ["O", 0.4647, 0.4675, 0.962], ["La", 0.0181, 0.1789, 0.8836], ["O", 0.2315, 0.6627, 0.765], ["O", 0.5511, 0.9611, 0.6017], ["Ca", 0.2667, 0.9652, 0.6802], ["La", 0.687, 0.161, 0.9315], ["Ca", 0.3436, 0.4945, 0.6294], ["La", 0.7244, 0.0956, 0.7705], ["La", 0.3789, 0.1661, 0.8833], ["O", 0.9137, 0.2494, 0.9192], ["O", 0.7687, 0.0188, 0.656], ["Ca", 0.7895, 0.4428, 0.7557], ["Ca", 0.9027, 0.9295, 0.6861], ["O", 0.5854, 0.2707, 0.855], ["Ca", 0.355, 0.437, 0.802], ["O", 0.7489, 0.3131, 0.6728], ["O", 0.5274, 0.5076, 0.8364], ["La", 0.3685, 0.7759, 0.8057], ["O", 0.6677, 0.8148, 0.7138], ["Ca", 0.3498, 0.8242, 0.6279], ["O", 0.825, 0.9204, 0.7759], ["La", 0.7273, 0.523, 0.8678], ["O", 0.5766, 0.0307, 0.8946], ["Ca", 0.9799, 0.6438, 0.8026], ["O", 0.3525, 0.1493, 0.7136], ["O", 0.159, 0.7429, 0.6598], ["La", 0.0245, 0.3761, 0.8256], ["Ca", 0.599, 0.3606, 0.813], ["O", 0.7052, 0.5252, 0.7156], ["La", 0.2293, 0.5988, 0.6845], ["O", 0.9229, 0.4178, 0.7876], ["Ca", 0.2738, 0.2892, 0.6945], ["La", 0.0106, 0.8053, 0.629], ["O", 0.4683, 0.0144, 0.6583], ["Ca", 0.0818, 0.4321, 0.758], ["O", 0.4731, 0.4029, 0.6647], ["O", 0.1524, 0.6511, 0.9134], ["O", 0.8199, 0.6695, 0.9627], ["O", 0.0376, 0.1723, 0.6887], ["Ca", 0.5568, 0.905, 0.6835], ["La", 0.4505, 0.7241, 0.7421], ["O", 0.1536, 0.8357, 0.9612], ["O", 0.3948, 0.251, 0.7929], ["La", 0.9003, 0.5912, 0.6862], ["Ca", 0.9901, 0.8531, 0.8788], ["O", 0.1316, 0.4106, 0.653], ["Ca", 0.0348, 0.4761, 0.6221], ["O", 0.48, 0.9351, 0.7643], ["O", 0.7704, 0.7165, 0.6588], ["O", 0.9297, 0.2023, 0.7439], ["O", 0.3162, 0.6498, 0.9614], ["Ca", 0.6718, 0.8501, 0.878], ["O", 0.8523, 0.6452, 0.9055], ["La", 0.327, 0.886, 0.9279], ["O", 0.3856, 0.1228, 0.9278], ["Ca", 0.5042, 0.6801, 0.9421], ["O", 0.4807, 0.6821, 0.8981], ["O", 0.7385, 0.5752, 0.7889], ["O", 0.9922, 0.4692, 0.9634], ["O", 0.1986, 0.8252, 0.8225], ["La", 0.8908, 0.2485, 0.7008], ["Ca", 0.0459, 0.1069, 0.7663], ["La", 0.6629, 0.4878, 0.6305], ["O", 0.0582, 0.0759, 0.9647], ["O", 0.1936, 0.3073, 0.6031], ["Ca", 0.6495, 0.4891, 0.9362], ["O", 0.1896, 0.1373, 0.8562], ["Ca", 0.8868, 0.8871, 0.942], ["O", 0.5255, 0.5583, 0.6024], ["La", 0.3738, 0.4858, 0.8735], ["La", 0.162, 0.6719, 0.8667], ["O", 0.0154, 0.4899, 0.7116], ["La", 0.1669, 0.8099, 0.7419], ["La", 0.4285, 0.1294, 0.7591], ["O", 0.5329, 0.4204, 0.8966], ["O", 0.3452, 0.8137, 0.7087], ["O", 0.8961, 0.549, 0.6386], ["Ca", 0.2242, 0.0468, 0.8163], ["O", 0.2645, 0.5651, 0.8297], ["O", 0.953, 0.9764, 0.6039], ["La", 0.8028, 0.7384, 0.7462], ["O", 0.6173, 0.167, 0.801], ["O", 0.6609, 0.2235, 0.7368], ["Ca", 0.286, 0.2297, 0.9458], ["O", 0.4658, 0.7131, 0.6555], ["La", 0.6701, 0.1559, 0.6344], ["Ca", 0.68, 0.8134, 0.6299], ["O", 0.5774, 0.8644, 0.8344], ["O", 0.6701, 0.3301, 0.9604], ["O", 0.2294, 0.3038, 0.9106], ["O", 0.9489, 0.5498, 0.8453], ["O", 0.3526, 0.5191, 0.7116], ["O", 0.2627, 0.6161, 0.6024], ["Ca", 0.5745, 0.292, 0.6984], ["O", 0.9603, 0.6644, 0.757], ["O", 0.8711, 0.1689, 0.8474], ["O", 0.0969, 0.0007, 0.6564]]}, "definitions": "The barrier for holes is the channel's valence edge less the insulator's, and that for electrons is the insulator's conduction edge less the channel's. By our own rule, the glass's valence edge passes over one filled level for every 20 anions, which in oxides usually puts it 0.2 to 0.7 eV under the highest, and with nitrogen can put it further. Its conduction edge passes over up to as many empty levels that are spread over fewer than ten atoms.", "run_times": ["r²SCAN and HSE06 on the channel's crystal (4 atoms): 11 s on 16 vCPUs (Intel Xeon).", "melt, quench and vibrations of the glass with PET-MAD, 6 runs (99 atoms): 1,906 to 2,664 s each on 4 vCPUs (AMD EPYC).", "r²SCAN relaxation of the glass in the DFT code, 6 runs (99 atoms): 201 to 595 s each on 16 vCPUs (AMD EPYC).", "levels of the glass in the DFT code, once with HSE06 and twice with dielectric-dependent PBE0, 6 runs (99 atoms): 333 to 953 s each on 16 vCPUs (AMD EPYC, Intel Xeon).", "melt and quench of the insulator on the channel with PET-MAD, 10 runs (285 atoms): 724 to 1,442 s each on 16 vCPUs (AMD EPYC, Intel Xeon).", "r²SCAN relaxation of the stack in the DFT code, 10 runs (375 atoms): 746 to 1,560 s each on 16 vCPUs (AMD EPYC, Intel Xeon)."]}